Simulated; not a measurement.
{"material": "P2₁/m Ir₄Si₅(100) on Fm-3m TaC(100)", "family": "joints between two conductors", "design": {"substrate": "TaC", "film": "Ir4Si5", "fit": 1}, "method": "One abrupt interface between two stoichiometric slabs in vacuum, at 0 K, with the film strained to the substrate. Indices are on the axes of each space group's standard setting. Each crystal was relaxed beforehand in r²SCAN+rVV10 in VASP. The learned potential PET-MAD ranked its faces and endings, and with D3 chose the arrangement, and but for magnetic metals and some other magnets set the film's thinning and inner displacements and each slab's far face, which DFT holds as they are. r²SCAN+rVV10 in our DFT code (PAW, 480 eV, dipole correction) relaxed up to 6 Å on each side of the interface, and the same atoms of each slab alone, for up to three pairs of endings. The values are those of the pair with the highest work of separation less the cost of its two cuts, which is the potential's less what the bare slabs gain in DFT.", "check_against_measurements": {"summary": "The works were compared with published values for 30 pairs. The 6 pairs of solid elements, whose values rest on estimated surface energies, were 0.27 J/m² off (root mean square), but the 24 of a metal on a carbide, nitride or boride, mostly measured as liquid drops and then raised by 28% (the median by which the solid metals' calculated surface energies exceed their liquids' measured surface tensions), were 1.3 J/m² too high on average, and their differences hardly beat predicting none (1.15 against 1.26 J/m²). The work functions of 41 faces, nearly all of elements, were 0.31 eV off, and 0.11 eV too low on average. Works between other compounds, and the distance, are unchecked. About a fifth of the library was added after this comparison: most of its magnets, ordered alloys and semimetals, every crystal of over 24 atoms, and those with Pr, Nd or a noble gas.", "properties": {"work of separation": {"bar": "missed, with an error in a change of 1.18 J/m², against a bar of 0.45 and 1.44 for predicting no change", "least_change_taken_as_resolved": "1.45 J/m²"}, "contact potential": {"bar": "missed, with an error in a change of 0.41 eV, against a bar of 0.30 and 0.82 for predicting no change", "least_change_taken_as_resolved": "0.45 eV"}}}, "warnings": ["Nothing tests how far the two crystals would react in time, or whether this interface could be grown. Other faces, endings or oxygen contents can give very different values."], "caution": "Some of these results are doubtful; see the notes after them.", "substrate": {"formula": "TaC", "space_group": "Fm-3m", "lattice_lengths_A": [4.455, 4.455, 4.455], "face": "(100)", "cells_in_the_ending": 1, "outer_planes_before_relaxing": "TaC, TaC at 2.2 Å", "on_the_relaxed_bare_face": "each element's outermost atom lies at a depth of 0.0 Å for C and 0.2 Å for Ta", "bare_work_function_eV": 3.61}, "film": {"formula": "Ir4Si5", "space_group": "P2_1/m", "lattice_lengths_A": [5.893, 3.611, 12.346], "face": "(100)", "cells_in_the_ending": 1, "outer_planes_before_relaxing": "Si, IrSi at 0.8 Å, Ir at 1.4 Å, Ir₂ at 1.9 Å", "on_the_relaxed_bare_face": "each element's outermost atom lies at a depth of 0.0 Å for Si and 0.3 Å for Ir", "note": "The lattice lengths are the unstrained crystal's, and the bare levels the strained film's.", "bare_work_function_eV": 4.76}, "fit": "2 cells of Ir₄Si₅(100) on 9 of TaC(100), with [010] along [01-3], in 89.3 Å² and 180 atoms; the film is strained by +4.0% and −3.7% in the plane and +0.6% along its normal", "values": {"work_of_separation_J_per_m2": 2.27, "shortest_distance_across_A": 1.88, "contact_potential_eV": 1.14}, "standard_errors": {}, "definitions": {"work_of_separation_J_per_m2": "The energy to part the interface into two relaxed slabs, with the film still strained.", "shortest_distance_across_A": "The shortest distance between an atom of the substrate and one of the film.", "contact_potential_eV": "The film's work function less the substrate's, on the bare faces that join."}, "search": ["the learned potential PET-MAD, with D3's dispersion, relaxed 32 placings, and has a work of separation of 2.38 J/m² for this one", "TaC ends, before relaxing and in one cell of its face, in TaC, TaC at 2.2 Å", "Ir₄Si₅ ends, before relaxing and in one cell of its face, in Si, IrSi at 0.8 Å, Ir at 1.4 Å, Ir₂ at 1.9 Å"], "other_endings": [], "bonding": "shortest distance across 1.88 Å (Si–C, the film's atom first); contacts within 1.17 times their covalent radii and 0.7 Å of both atoms' shortest: Si–C 3.4 per nm² at 1.88–1.91 Å, Ir–C 2.2 per nm² at 2.10–2.25 Å, Si–Ta 2.2 per nm² at 2.71–2.91 Å, Ir–Ta 9.0 per nm² at 2.77–3.39 Å", "structure": {"cell_A": [[3.15, 6.301, 0.0], [-12.602, 3.15, 0.0], [0.0, 0.0, 38.4]], "symbols": "Ta C Ta C Ta C Ta C Ta C Ta C Ta C Ta C Ta C Ta C Ta C Ta C Ta C Ta C Ta C Ta C Ta C Ta C Ta C Ta C Ta C Ta C Ta C Ta C Ta C Ta C Ta C Ta C Ta C Ta C Ta C Ta C Ta C Ta C Ta C Ta C Ta C Ta C Ta C Ta C Ta C Ta C Ta C Ta C Ta C Ta C Ta C Ta C Ta C Ta C Ta C Ta C Ta C Ta C Si Ir Si Ir Ir Ir Si Si Si Si Si Si Ir Ir Ir Si Ir Si Si Ir Si Ir Ir Ir Si Si Si Si Si Si Ir Ir Ir Si Ir Si Si Ir Si Ir Ir Ir Si Si Si Si Si Si Ir Ir Ir Si Ir Si Si Ir Si Ir Ir Ir Si Si Si Si Si Si Ir Ir Ir Si Ir Si", "substrate_atoms": 108, "positions_from_the_learned_potential_A": [[-7.87, 4.73, 7.39], [-9.45, 6.3, 7.17], [-9.45, 3.15, 9.53], [-7.88, 4.73, 9.45], [-7.88, 4.73, 11.7], [-6.3, 3.15, 11.7], [-9.45, 3.15, 13.93], [-7.88, 4.72, 13.91], [-7.89, 4.74, 16.12], [-9.44, 3.13, 16.15], [-9.41, 3.1, 18.29], [-7.88, 4.73, 18.46], [-7.87, 7.88, 7.39], [-12.6, 3.15, 7.17], [-9.45, 6.3, 9.53], [-7.88, 7.88, 9.45], [-7.88, 7.88, 11.7], [-6.3, 6.3, 11.7], [-9.44, 6.3, 13.93], [-7.87, 7.87, 13.9], [-7.87, 7.84, 16.1], [-9.45, 6.3, 16.18], [-9.37, 6.27, 18.35], [-7.87, 7.85, 18.4], [-4.72, 4.73, 7.39], [-6.3, 6.3, 7.17], [-6.3, 3.15, 9.53], [-4.72, 4.73, 9.45], [-4.73, 4.73, 11.7], [-3.15, 3.15, 11.7], [-6.3, 3.15, 13.94], [-4.73, 4.72, 13.93], [-4.7, 4.7, 16.18], [-6.31, 3.16, 16.15], [-6.41, 3.18, 18.27], [-4.73, 4.71, 18.41], [-4.72, 7.88, 7.39], [-9.45, 3.15, 7.17], [-6.3, 6.3, 9.53], [-4.72, 7.88, 9.45], [-4.73, 7.88, 11.7], [-3.15, 6.3, 11.7], [-6.3, 6.29, 13.95], [-4.73, 7.87, 13.91], [-4.7, 7.86, 16.11], [-6.28, 6.29, 16.2], [-6.35, 6.34, 18.32], [-4.76, 7.86, 18.46], [-1.57, 4.73, 7.39], [-3.15, 6.3, 7.17], [-3.15, 3.15, 9.53], [-1.57, 4.73, 9.45], [-1.58, 4.73, 11.7], [-0.0, 3.15, 11.7], [-3.16, 3.15, 13.94], [-1.58, 4.72, 13.94], [-1.62, 4.7, 16.17], [-3.16, 3.13, 16.25], [-3.17, 3.12, 18.48], [-1.57, 4.72, 18.44], [-4.72, 1.58, 7.39], [-6.3, 3.15, 7.17], [-3.15, 6.3, 9.53], [-4.72, 1.58, 9.45], [-4.73, 1.58, 11.7], [-0.0, 6.3, 11.7], [-3.15, 6.3, 13.94], [-4.73, 1.57, 13.92], [-4.76, 1.59, 16.15], [-3.15, 6.29, 16.17], [-3.17, 6.31, 18.33], [-4.78, 1.58, 18.46], [-11.02, 4.73, 7.39], [0.0, 3.15, 7.17], [-12.6, 3.15, 9.53], [-11.03, 4.73, 9.45], [-11.03, 4.73, 11.7], [-9.45, 3.15, 11.7], [-9.45, 9.44, 13.91], [-11.03, 4.73, 13.9], [-11.0, 4.71, 16.11], [-12.58, 3.16, 16.13], [-12.51, 3.14, 18.26], [-11.02, 4.74, 18.28], [1.58, 4.73, 7.39], [0.0, 6.3, 7.17], [0.0, 3.15, 9.53], [1.58, 4.73, 9.45], [1.58, 4.73, 11.7], [-9.45, 6.3, 11.7], [-0.0, 3.16, 13.91], [1.57, 4.73, 13.89], [1.63, 4.73, 16.11], [0.01, 3.16, 16.13], [0.05, 3.13, 18.24], [1.63, 4.78, 18.26], [-1.57, 1.58, 7.39], [-3.15, 3.15, 7.17], [0.0, 6.3, 9.53], [-1.57, 1.58, 9.45], [-1.58, 1.58, 11.7], [-0.0, 0.0, 11.7], [-0.01, 6.3, 13.92], [-1.58, 1.57, 13.92], [-1.59, 1.6, 16.13], [-0.01, 6.29, 16.13], [-0.08, 6.36, 18.22], [-1.55, 1.58, 18.31], [-5.19, 7.2, 31.23], [-4.57, 4.86, 30.73], [-0.28, 4.55, 30.61], [-7.08, 6.33, 29.88], [0.31, 2.13, 29.68], [-2.18, 3.56, 29.76], [-2.93, 6.0, 29.39], [-5.37, 5.35, 28.66], [-8.79, 7.34, 28.58], [-6.27, 7.89, 28.3], [1.46, 3.52, 28.27], [-1.02, 2.9, 27.73], [-1.79, 5.36, 27.37], [-4.29, 6.78, 27.25], [-7.95, 8.85, 26.79], [-3.58, 4.3, 26.2], [0.52, 4.06, 26.21], [-6.01, 7.71, 25.77], [-11.47, 4.83, 25.42], [-5.41, 5.36, 24.93], [-1.31, 5.15, 24.98], [-7.97, 6.83, 24.44], [-0.57, 2.62, 23.94], [-3.08, 4.12, 23.85], [-3.91, 6.56, 23.41], [-6.38, 5.88, 22.92], [-11.25, 4.67, 22.81], [-7.19, 8.33, 22.62], [0.47, 4.1, 22.48], [-1.83, 3.31, 21.97], [-2.86, 5.95, 21.35], [-5.39, 7.2, 21.42], [-10.27, 6.36, 21.31], [-4.68, 4.94, 20.29], [-0.69, 4.59, 20.42], [-10.74, 4.4, 20.13], [-6.76, 4.05, 31.23], [-6.14, 1.71, 30.73], [-1.86, 1.4, 30.61], [-8.66, 3.18, 29.88], [1.89, 5.28, 29.68], [-0.6, 6.71, 29.76], [-4.51, 2.85, 29.39], [-6.95, 2.2, 28.66], [-10.37, 4.19, 28.58], [-7.85, 4.74, 28.3], [-0.12, 0.37, 28.27], [0.55, 6.05, 27.73], [-3.36, 2.21, 27.37], [-5.87, 3.63, 27.25], [-9.52, 5.7, 26.79], [-2.01, 7.45, 26.2], [-1.06, 0.91, 26.21], [-7.58, 4.56, 25.77], [-9.93, 8.01, 25.54], [-7.01, 2.22, 24.88], [-2.89, 1.97, 24.97], [-9.56, 3.7, 24.3], [0.94, 5.79, 23.97], [-1.54, 7.26, 23.76], [-5.45, 3.4, 23.4], [-7.94, 2.7, 22.75], [-9.7, 7.81, 23.1], [-8.67, 5.2, 22.61], [-1.1, 0.87, 22.55], [-0.42, 6.63, 21.74], [-4.08, 2.94, 21.44], [-6.73, 4.15, 21.43], [-8.98, 9.18, 21.28], [-5.69, 1.72, 20.38], [-1.85, 1.41, 20.38], [1.6, 5.16, 20.1]], "relaxed_positions_A": [[-7.87, 4.73, 7.39], [-9.45, 6.3, 7.17], [-9.45, 3.15, 9.53], [-7.88, 4.73, 9.45], [-7.88, 4.73, 11.7], [-6.3, 3.15, 11.7], [-9.46, 3.15, 13.94], [-7.87, 4.72, 13.91], [-7.89, 4.74, 16.12], [-9.44, 3.13, 16.15], [-9.43, 3.1, 18.28], [-7.88, 4.72, 18.43], [-7.87, 7.88, 7.39], [-12.6, 3.15, 7.17], [-9.45, 6.3, 9.53], [-7.88, 7.88, 9.45], [-7.88, 7.88, 11.7], [-6.3, 6.3, 11.7], [-9.44, 6.29, 13.94], [-7.87, 7.87, 13.9], [-7.87, 7.86, 16.1], [-9.44, 6.3, 16.16], [-9.37, 6.28, 18.32], [-7.87, 7.85, 18.41], [-4.72, 4.73, 7.39], [-6.3, 6.3, 7.17], [-6.3, 3.15, 9.53], [-4.72, 4.73, 9.45], [-4.73, 4.73, 11.7], [-3.15, 3.15, 11.7], [-6.3, 3.15, 13.95], [-4.73, 4.73, 13.93], [-4.7, 4.7, 16.19], [-6.32, 3.16, 16.16], [-6.41, 3.14, 18.29], [-4.73, 4.72, 18.42], [-4.72, 7.88, 7.39], [-9.45, 3.15, 7.17], [-6.3, 6.3, 9.53], [-4.72, 7.88, 9.45], [-4.73, 7.88, 11.7], [-3.15, 6.3, 11.7], [-6.3, 6.3, 13.95], [-4.72, 7.87, 13.91], [-4.71, 7.85, 16.12], [-6.29, 6.29, 16.19], [-6.34, 6.33, 18.33], [-4.76, 7.87, 18.41], [-1.57, 4.73, 7.39], [-3.15, 6.3, 7.17], [-3.15, 3.15, 9.53], [-1.57, 4.73, 9.45], [-1.58, 4.73, 11.7], [0.0, 3.15, 11.7], [-3.17, 3.16, 13.93], [-1.57, 4.72, 13.93], [-1.62, 4.73, 16.15], [-3.16, 3.15, 16.22], [-3.17, 3.11, 18.48], [-1.56, 4.72, 18.45], [-4.72, 1.58, 7.39], [-6.3, 3.15, 7.17], [-3.15, 6.3, 9.53], [-4.72, 1.58, 9.45], [-4.73, 1.58, 11.7], [0.0, 6.3, 11.7], [-3.15, 6.29, 13.96], [-4.73, 1.58, 13.92], [-4.74, 1.59, 16.15], [-3.15, 6.3, 16.18], [-3.13, 6.34, 18.34], [-4.74, 1.57, 18.43], [-11.02, 4.73, 7.39], [0.0, 3.15, 7.17], [-12.6, 3.15, 9.53], [-11.03, 4.73, 9.45], [-11.03, 4.73, 11.7], [-9.45, 3.15, 11.7], [-9.44, 9.44, 13.94], [-11.03, 4.73, 13.91], [-10.99, 4.71, 16.14], [-12.6, 3.16, 16.13], [-12.53, 3.13, 18.25], [-11.03, 4.74, 18.32], [1.58, 4.73, 7.39], [0.0, 6.3, 7.17], [0.0, 3.15, 9.53], [1.58, 4.73, 9.45], [1.58, 4.73, 11.7], [-9.45, 6.3, 11.7], [-0.01, 3.16, 13.94], [1.57, 4.73, 13.9], [1.61, 4.72, 16.13], [-0.0, 3.16, 16.16], [0.02, 3.14, 18.27], [1.62, 4.75, 18.28], [-1.57, 1.58, 7.39], [-3.15, 3.15, 7.17], [0.0, 6.3, 9.53], [-1.57, 1.58, 9.45], [-1.58, 1.58, 11.7], [0.0, 0.0, 11.7], [-0.01, 6.32, 13.95], [-1.57, 1.58, 13.92], [-1.6, 1.61, 16.14], [0.01, 6.3, 16.14], [-0.07, 6.35, 18.24], [-1.55, 1.59, 18.33], [-5.13, 7.17, 31.3], [-4.5, 4.83, 30.8], [-0.22, 4.52, 30.68], [-7.02, 6.3, 29.95], [0.37, 2.1, 29.74], [-2.11, 3.53, 29.82], [-2.87, 5.97, 29.46], [-5.31, 5.32, 28.72], [-8.73, 7.31, 28.65], [-6.21, 7.86, 28.36], [1.52, 3.49, 28.34], [-0.96, 2.87, 27.8], [-1.73, 5.32, 27.43], [-4.23, 6.75, 27.32], [-7.89, 8.82, 26.85], [-3.52, 4.27, 26.26], [0.58, 4.03, 26.28], [-5.95, 7.68, 25.83], [-11.42, 4.81, 25.51], [-5.33, 5.33, 24.98], [-1.24, 5.14, 25.02], [-7.92, 6.8, 24.54], [-0.48, 2.57, 23.95], [-3.01, 4.05, 23.91], [-3.85, 6.53, 23.48], [-6.34, 5.86, 22.98], [-11.19, 4.65, 22.88], [-7.17, 8.31, 22.75], [0.51, 4.1, 22.52], [-1.79, 3.26, 22.02], [-2.88, 5.98, 21.38], [-5.43, 7.22, 21.47], [-10.19, 6.35, 21.38], [-4.69, 4.95, 20.32], [-0.67, 4.61, 20.52], [-10.74, 4.45, 20.18], [-6.7, 4.02, 31.3], [-6.08, 1.68, 30.8], [-1.8, 1.37, 30.68], [-8.6, 3.15, 29.95], [1.95, 5.25, 29.74], [-0.54, 6.68, 29.82], [-4.45, 2.82, 29.46], [-6.89, 2.17, 28.72], [-10.31, 4.16, 28.65], [-7.79, 4.71, 28.36], [-0.05, 0.34, 28.34], [0.61, 6.02, 27.8], [-3.3, 2.17, 27.43], [-5.81, 3.59, 27.32], [-9.46, 5.67, 26.85], [-1.95, 7.42, 26.26], [-1.0, 0.88, 26.28], [-7.52, 4.53, 25.83], [-9.89, 8.0, 25.61], [-6.95, 2.19, 24.92], [-2.81, 1.94, 25.04], [-9.51, 3.67, 24.39], [1.0, 5.77, 24.02], [-1.47, 7.28, 23.83], [-5.4, 3.4, 23.45], [-7.91, 2.68, 22.82], [-9.65, 7.79, 23.18], [-8.64, 5.18, 22.74], [-1.05, 0.82, 22.56], [-0.44, 6.68, 21.76], [-4.05, 2.96, 21.46], [-6.73, 4.14, 21.47], [-8.89, 9.15, 21.31], [-5.86, 1.82, 20.6], [-1.83, 1.37, 20.4], [1.63, 5.12, 20.13]], "largest_force_eV_per_A": 0.057}, "notes_on_the_results": {"warnings": ["The joined cell has rearranged, moving an atom of Si in Ir₄Si₅ by 1.9 Å, and another search could end elsewhere.", "The crystals have begun to react or mix, and the values include that. These atoms have lost at least half of their shortest bonds to their own crystal, and are bonded to the other: 1 Si of Ir₄Si₅ (from Ir to C)."]}, "run_times": ["structure search with the learned potential PET-MAD and D3 (180 atoms): 278 s on 16 vCPUs (AMD EPYC).", "r²SCAN+rVV10 relaxation of a slab in our DFT code, 3 runs (72 to 180 atoms): 119 to 493 s each on 16 vCPUs (AMD EPYC, Intel Xeon).", "r²SCAN+rVV10 single point of a slab in our DFT code (180 atoms): 276 s on 60 vCPUs (AMD EPYC).", "r²SCAN+rVV10 single point of a slab in our DFT code, 2 runs (72 to 108 atoms): 109 to 218 s each on 16 vCPUs (Intel Xeon)."]}